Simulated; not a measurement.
{"formula": "CdPb2O2At2", "space_group": "C2/m", "property": "one free layer's structure and bands, and the energy to peel it off the crystal", "method": {"name": "r²SCAN+rVV10, with HSE06 for the gap that is marked so", "program": "dft", "known_error": "In our tests its exfoliation energies lay within the wide scatter of measurements for three crystals and 35% under the one measurement for a fourth, the gaps of 11 monolayers were on average a fifth narrower than tunnelling spectra give on a substrate (which itself narrows them), and the ionisation energies of three dichalcogenides were within 0.15 eV of the usual values on a substrate, so that with the narrow gaps their affinities came out 0.4 to 0.6 eV too large, while wide-gap BN's ionisation energy was 1.5 eV too small. Those tests were all without HSE06."}, "notes": ["Here k is in the reciprocal vectors of the layer's cell.", "The layer's other figures leave out spin–orbit coupling.", "The layer was relaxed with about 14 Å of vacuum between its images, keeping its symmetry, and wasn't tested for distortions or unstable vibrations. Its cell is converged to about 0.3% by its stress, with any steps made between relaxations in fixed cells.", "The space group and the ground state are the bulk crystal's, as are the sizes of the errors in the later notes, though their warnings about the method hold for the layer too.", "The remaining notes are on the crystal's structure and ground state.", "Nearly all the compounds of At from which the hull is built are copies of like elements' compounds, so a missing competing phase is likelier than usual.", "Spin–orbit coupling, left out unless a result names it, is strong in At. In our r²SCAN tests it raised four astatides' formation energies by 0.2 eV per At atom, lowered KAtF₄'s by as much, and narrowed the astatides' gaps by up to 0.9 eV.", "The gap of an oxide of Zn, Cd, In or tetravalent Sn in r²SCAN+rVV10 is often half the real one.", "With spin–orbit coupling a gap in r²SCAN+rVV10 is usually too narrow, so it needn't be nearer the real one than the gap without."], "caution": "Some of these results are doubtful; see the notes after them.", "structure": {"free_layer": {"layer_group_in_its_standard_setting": "c2/m11", "cell": {"a": 4.06, "b": 6.594, "gamma": 107.93}, "columns": ["element", "x", "y", "height_Å"], "atoms": [["Cd", 0.0, 0.0, 0.0], ["Pb", 0.7316, 0.4633, -1.482], ["Pb", 0.2684, 0.5367, 1.482], ["O", 0.1714, 0.3428, -0.424], ["O", 0.8286, 0.6572, 0.424], ["At", 0.4566, 0.9132, -2.346], ["At", 0.5434, 0.0868, 2.346]], "relaxed_in": "r²SCAN+rVV10"}, "bulk_crystal": {"cell": {"a": 12.588, "b": 4.073, "c": 8.519, "beta": 121.94}, "sites": [["Cd", "2a", 0, 0, 0], ["Pb", "4i", 0.1967, 0, 0.795], ["O", "4i", 0.1909, 0, 0.0588], ["At", "4i", 0.4285, 0, 0.6766]], "relaxed_in": "r²SCAN+rVV10", "starting_structure": "a guess, made by putting other elements into another crystal's structure, with its cell estimated from like compounds, by learned potentials and a fit to DFT's volumes"}}, "values": {"exfoliation_energy_meV_per_Å2": 22.0, "exfoliation_energy_meV_per_atom": 81, "layer_band_gap_eV": 2.45, "layer_gap_is_direct": null, "layer_least_direct_gap_eV": 2.52, "layer_least_direct_gap_at": "k = (0, 0.5)", "layer_band_gap_hse06_eV": 2.87, "layer_band_gap_with_spin_orbit_eV": 1.78, "layer_ionisation_energy_eV": 5.42, "layer_electron_affinity_eV": 2.96, "layer_magnetic_order": "none", "layer_thickness_between_outermost_nuclei_Å": 4.69, "layer_strain_when_freed_percent": -0.3, "layer_spacing_in_the_crystal_Å": 7.23, "shortest_contact_between_layers_Å": 4.01}, "ground_state": {"method": "r²SCAN+rVV10", "program": "dft", "energy_above_hull_meV_per_atom": 2, "magnetic_order": "none"}, "notes_on_the_results": {"notes": ["The layer's gap comes out indirect, with its valence top at Γ and its conduction bottom at k = (0, 0.5), but by under 0.1 eV, too little for the method to settle.", "In HSE06, by the DFT code, at the same positions and without spin–orbit coupling, the layer's gap is 2.87 eV, direct or nearly so. The crystal's gap in HSE06 is 2.57 eV.", "In the DFT code's r²SCAN+rVV10, the layer's gap is 1.78 eV with spin–orbit coupling and 2.45 eV without.", "The shortest contact between the crystal's layers is Pb–At, which may be partly a chemical bond, unlike those in the van der Waals crystals of our tests."]}, "run_times": {"this_property": ["r²SCAN+rVV10 single point, 9 runs (7 atoms): from 22 s to 49 s (both of those: 144 k-points) on 4 vCPUs, summing to 5.7 min.", "r²SCAN+rVV10 relaxation in a fixed cell, 4 runs (7 atoms, 36 k-points, cell with vacuum): from 28 s (4 steps) to 68 s (6 steps) on 16 vCPUs, summing to 2.7 min.", "r²SCAN+rVV10 single point with band energies, 2 runs (7 atoms, bands at 47 k-points, cell with vacuum): 7 s (24 k-points) and 9 s (36 k-points) on 16 vCPUs (AMD EPYC).", "r²SCAN+rVV10 single point with band energies, 2 runs (7 atoms, bands at 18 k-points, cell with vacuum): 30 s (36 k-points) and 58 s (24 k-points) on 4 vCPUs.", "HSE06 single point with band energies, 2 runs (7 atoms): 15 s (72 k-points, bands at 4 k-points) and 32 s (20 k-points, bands at 3 k-points) on 16 vCPUs.", "r²SCAN+rVV10+SOC single point with band energies, 2 runs (7 atoms, 15 k-points, cell with vacuum): 55 s (bands at 11 k-points) and 3.4 min (with a search for the band edges over many further k-points) on 16 vCPUs.", "Together these used 2.6 vCPU-hours."]}}